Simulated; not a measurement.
{"series": "Cd at charge 0 in amorphous films", "what_changes": "the film", "about": "These values are gathered from the members' own records, and the series may have further members that aren't given here. A pair of members is compared in the methods that have both. The methods disagree on it if two put it in opposite orders, each by more than any stated margin, and it's otherwise too close to tell if one is within that margin. Signs are counted likewise. A percentage is null where the mean size is within the margin. Agreement between methods doesn't show that they're right.", "quantities": [{"quantity": "the barrier to moving 10 Å from the lowest site, in eV", "methods_and_checks": ["Plane-wave PAW DFT, at Γ, as means over one to four periodic amorphous cells. The cells were quenched by a learned potential, or built by bond switching with an assumed chemistry and annealed by one, and then relaxed by DFT. r²SCAN found the structures. The other methods are single points at its lowest sites and its one or two highest tops, and may themselves prefer others. DD-PBE0 is PBE0 with 1/ε∞ of exact exchange. The guest is one added atom, and a charge is the whole cell's. The barriers missed their check, as singly charged ions' barriers in SiO₂ and As₂Se₃ were about a quarter too low, and most other films and charges are unchecked. Cells scatter by about 20%, and barriers over 2.8 eV are usually too high, as lower chains are missed."], "members": [{"member": "amorphous AlN", "note": "Some have doubts on their state or path.", "r²SCAN": 3.45, "r²SCAN+rVV10": 3.46, "PBEsol": 3.33, "HSE06": 3.45, "DD-PBE0": 3.46}, {"member": "amorphous As₂Se₃", "note": "Some have doubts on their state or path.", "r²SCAN": 1.29, "r²SCAN+rVV10": 1.27, "DD-PBE0": 1.26}, {"member": "amorphous GeSe", "PBEsol": 0.97, "HSE06": 1.17, "DD-PBE0": 1.03}, {"member": "amorphous GeSe₂", "note": "Some have doubts on their state or path.", "r²SCAN": 1.36, "r²SCAN+rVV10": 1.35, "PBEsol": 1.28, "HSE06": 1.51, "DD-PBE0": 1.44}, {"member": "amorphous GeS₂", "note": "Some have doubts on their state or path.", "PBEsol": 1.25, "HSE06": 1.48, "DD-PBE0": 1.48}, {"member": "amorphous Ge₂As₃Se₅", "note": "Some have doubts on their state or path.", "PBEsol": 0.79, "HSE06": 1.22}, {"member": "amorphous SiBCN with 8% H", "note": "Some have doubts on their state or path.", "r²SCAN": 1.83, "r²SCAN+rVV10": 1.83, "HSE06": 1.8}, {"member": "amorphous SiOCN with 11% H", "note": "Some have doubts on their state or path.", "HSE06": 1.86}, {"member": "amorphous SiO₂", "r²SCAN+rVV10": 1.35, "PBEsol": 1.2}, {"member": "amorphous SiO₂ of low density", "note": "r²SCAN's cells give 0.46 and 0.36.", "r²SCAN+rVV10": 0.37, "HSE06": 0.53, "DD-PBE0": 0.51}, {"member": "amorphous SiO₂ of ordinary density, built by bond switching", "r²SCAN+rVV10": 1.29, "HSE06": 1.48, "DD-PBE0": 1.5}, {"member": "amorphous SiO₂ with one OH group to six Si", "r²SCAN": 1.99, "r²SCAN+rVV10": 1.96, "HSE06": 2.04, "DD-PBE0": 2.22}, {"member": "amorphous SiOₓ with x = 1.5", "note": "Some have doubts on their state or path.", "r²SCAN": 1.71, "r²SCAN+rVV10": 1.69, "PBEsol": 1.48, "HSE06": 1.85, "DD-PBE0": 1.92}, {"member": "amorphous SiOₓ with x = 1.75", "r²SCAN": 1.51, "PBEsol": 1.29, "HSE06": 1.66, "DD-PBE0": 1.63}, {"member": "amorphous Si₂N₂O", "note": "Some have doubts on their state or path.", "PBEsol": 2.99, "HSE06": 3.19, "DD-PBE0": 3.2}, {"member": "amorphous Si₃N₄", "note": "Some have doubts on their state or path.", "r²SCAN": 5.04, "r²SCAN+rVV10": 5.04, "PBEsol": 4.59, "HSE06": 4.98, "DD-PBE0": 4.98}, {"member": "amorphous Si₄O₅N₂", "r²SCAN+rVV10": 1.99, "PBEsol": 1.83, "HSE06": 2.15}, {"member": "amorphous silicon oxycarbide with 9% C and no H", "note": "Some have doubts on their state or path.", "r²SCAN": 1.44, "r²SCAN+rVV10": 1.39, "PBEsol": 1.24, "HSE06": 1.63, "DD-PBE0": 1.62}, {"member": "amorphous sp²-bonded BN", "note": "Some have doubts on their state or path.", "PBEsol": 2.96, "HSE06": 3.3, "DD-PBE0": 3.33}, {"member": "borophosphosilicate glass with three B and two P to 14 Si", "r²SCAN": 1.53, "PBEsol": 1.28, "HSE06": 1.67, "DD-PBE0": 1.66}, {"member": "borosilicate glass with four B to 15 Si", "r²SCAN+rVV10": 1.26, "DD-PBE0": 1.51}, {"member": "densified amorphous SiO₂", "note": "r²SCAN's cells give 2.55 and 2.00.", "r²SCAN+rVV10": 2.27, "HSE06": 2.34, "DD-PBE0": 2.45}, {"member": "fluorosilicate glass (SiOF) with 7% F", "r²SCAN+rVV10": 1.36, "PBEsol": 1.17, "HSE06": 1.56}, {"member": "hydrogenated amorphous carbon (a-C:H) with 36% H", "note": "r²SCAN's cells give 2.10 and 1.70.", "r²SCAN": 1.9, "HSE06": 2.02, "DD-PBE0": 2.04}, {"member": "hydrogenated amorphous silicon carbide (SiC:H) with 42% H", "note": "Some have doubts on their state or path.", "r²SCAN+rVV10": 2.2, "PBEsol": 1.85, "HSE06": 2.23, "DD-PBE0": 2.25}, {"member": "hydrogenated amorphous silicon carbonitride (SiCN:H) with 21% H", "note": "Some have doubts on their state or path.", "r²SCAN": 3.19, "PBEsol": 3.1, "HSE06": 3.29, "DD-PBE0": 3.31}, {"member": "hydrogenated amorphous silicon carbonitride (SiCN:H) with 39% H", "r²SCAN+rVV10": 0.94, "PBEsol": 0.81, "HSE06": 1.01, "DD-PBE0": 1.02}, {"member": "hydrogenated amorphous silicon nitride (SiN:H) with 20% H", "note": "Some have doubts on their state or path.", "r²SCAN": 2.85, "PBEsol": 2.45, "HSE06": 2.91, "DD-PBE0": 2.94}, {"member": "hydrogenated amorphous silicon, with 10% H", "note": "Some have doubts on their state or path.", "r²SCAN": 2.36, "r²SCAN+rVV10": 2.34, "HSE06": 2.37, "DD-PBE0": 2.2}, {"member": "organosilicate glass (SiCOH) with CH₂ as a quarter of its bridges", "note": "r²SCAN's cells give 1.45, 0.80 and 0.85. Some have doubts on their state or path.", "r²SCAN": 1.03, "r²SCAN+rVV10": 0.98, "HSE06": 1.2}, {"member": "organosilicate glass (SiCOH) with one methyl group to each Si", "r²SCAN": 0.75, "r²SCAN+rVV10": 0.73, "PBEsol": 0.66, "HSE06": 0.86, "DD-PBE0": 0.78}, {"member": "organosilicate glass (SiCOH) with one methyl group to three Si", "r²SCAN": 0.75, "DD-PBE0": 0.89}, {"member": "organosilicate glass (SiCOH) with two methyl groups to three Si", "note": "r²SCAN's cells give 0.92, 0.34, 0.59 and 0.38.", "r²SCAN": 0.56, "r²SCAN+rVV10": 0.53, "PBEsol": 0.47, "HSE06": 0.65}, {"member": "phosphosilicate glass with one P to eight Si", "note": "Some have doubts on their state or path.", "r²SCAN": 1.71, "r²SCAN+rVV10": 1.67, "PBEsol": 1.47, "HSE06": 1.85}, {"member": "porous organosilicate glass (SiCOH) with two methyl groups to three Si", "note": "r²SCAN's cells give 0.15, 0.10 and 0.03.", "r²SCAN": 0.09, "r²SCAN+rVV10": 0.13, "PBEsol": 0.05, "HSE06": 0.04, "DD-PBE0": 0.04}, {"member": "silicon-rich hydrogenated amorphous silicon nitride (SiN:H) with 13% H", "note": "Some have doubts on their state or path.", "r²SCAN": 2.97, "PBEsol": 2.59, "HSE06": 2.91, "DD-PBE0": 2.92}]}]}